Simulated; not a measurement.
{"step": "Al(N(CH3)2)2(Cp)* → Al(N(CH3)2)(Cp)* + N(CH3)2*", "abbreviations": {"Cp": "cyclopentadienyl, C5H5"}, "face": "Al₃Ti(110)", "about": "Part of a network of reactions for the thermal atomic layer deposition of Al3Ti on itself. The slab was cut from the crystal at rev-vdW-DF2's lattice (a = 3.833, c = 8.610 Å), and is 8.1 Å thick, with its lowest 57% of atoms held and Al outermost. In rev-vdW-DF2 it had the lowest surface energy of 23 endings of 9 low-index faces that aren't polar, each in its smallest cell, at chemical potentials midway between those of the film's equilibria with its two neighbouring solids. In rev-vdW-DF2's tests of this slab with Cl, CO and an adatom, a finer k-mesh than the energies' moved an energy of adsorption by up to 0.03 eV (1.9%), a wider cell (where the site was the same) by 0.007 eV (0.5%), and more held layers by 0.07 eV (4.5%), where the percentages are of those energies' mean size.", "method": "Plane-wave PAW DFT in our DFT code. rev-vdW-DF2 made the structures and vibrations, from starts that learned potentials proposed, and r²SCAN+rVV10, optB88-vdW and RPBE are single points on those structures. optB88-vdW is close kin to rev-vdW-DF2, so their agreement shows little, and RPBE has no dispersion, so it binds large fragments too weakly. A star marks what is adsorbed. Each fragment is alone in its cell on a clean face, where a film that grows is crowded and rough. Energies are electronic, with no zero-point energy unless they say so. The slab is Al88Ti24, with its lowest 64 atoms held, in a cell of 1.87 nm² by 27.5 Å, with a dipole correction. Its k-mesh is 2×2 shifted for structures and 2×2 shifted for energies, which are extrapolated from a Gaussian smearing of 0.2 eV. Each energy had a search for lower electronic states. rev-vdW-DF2's also tested for a magnet, and the other methods have spin only where it found one. Wavenumbers are with the slab held still, so by the reduced mass the stretch of a bond to one of its atoms is too low, by up to about half where that atom is much the lighter. Reactants and products are each at their lowest found, and apart, from runs that aren't among those timed here. Free molecules and solids were relaxed in rev-vdW-DF2 too, in cells and meshes of their own, and each method has one cutoff for them and the slab. Atoms count as bonded within 1.22 times the sum of their covalent radii plus 0.1 Å, and hollows of different stacking aren't told apart.", "search": "The learned potential PET-MAD began 18 scans and 40 guesses with the bonds half made, and refined the lowest, which it also tried at 24 other places. Another learned potential climbed from 32 copies of the lowest tops. DFT tried 2 of the lowest paths, and a lower one may exist. Moves between sites and conformers are taken to be faster than the step. One calculator jumped between all these structures, which is the likely cause of any warning on its trajectory's energy.", "known_errors": ["Against 15 barriers of small molecules on Ru, Rh, Ir and NiAl, derived from measurements (three are those of functionals that match molecular beams, one of them RPBE), the mean absolute error was 0.41 eV (46% of the mean size) in rev-vdW-DF2, 0.50 (55%) in r²SCAN+rVV10, 0.35 (39%) in optB88-vdW and 0.16 (18%) in RPBE. On average rev-vdW-DF2 put the 7 from the gas 0.56 eV (77%) too low, the 5 splittings on the surface 0.29 eV (31%) too low and the 3 recombinations 0.28 eV (22%) too high. In rev-vdW-DF2, 29 differences between them of over 0.2 eV (0.87 on average) were 58% off, and 86% had the right sign. So rev-vdW-DF2 missed our pass mark (0.2 eV and 25%, with differences under 50% off and 85% right in sign). RPBE met it. Trends between faces are barely tested. No measured case had a halogen, a precursor or a large ligand, or was on Mo or a silicide.", "In all 26 whole reactions that were checked against tabulated enthalpies (of metal halides, carbonyls and RuO₄), all four methods put the way from the gaseous precursor to the film too far uphill, by a mean 1.6 to 1.9 eV a molecule (47% to 57% of the mean size). Their spread doesn't show this error, and how it's shared among the steps is unknown.", "A random 162 steps were searched again on PET-MAD alone, about three times as hard and from another seed. In rev-vdW-DF2 its top was over 0.1 eV lower (about 14% of a typical barrier) in 24, and that much higher in 11. Only 10 of the lower ones were converged saddles that lead to the products, and those were at most 0.5 eV lower.", "As a test of the program alone, VASP made r²SCAN+rVV10 single points on the same structures for 1099 steps of smaller fragments without spin. Its barriers differed from our DFT code's by a mean 0.004 eV (0.6% of their mean size), and by at most 0.03."], "outcome": "The top is a saddle that was converged on DFT's forces, with a negative curvature along its mode. DFT relaxations from its two sides gave the structures before and after it. Those could stop at 0.05 eV/Å, so either may be a shelf and no true minimum.", "top_above_the_reactants_eV": {"rev-vdW-DF2": 0.43, "r²SCAN+rVV10": 0.47, "optB88-vdW": 0.44, "RPBE": 0.36, "range": "0.11 eV, 26% of their mean size (0.04 eV without RPBE)"}, "top_above_the_free_molecule_eV": {"rev-vdW-DF2": -2.3, "r²SCAN+rVV10": -2.37, "optB88-vdW": -2.29, "RPBE": -0.38, "range": "1.99 eV, 108% of their mean size (0.08 eV without RPBE)", "signs": "agree"}, "reaction_energy_eV": {"rev-vdW-DF2": -0.43, "r²SCAN+rVV10": -0.45, "optB88-vdW": -0.39, "RPBE": -0.7, "range": "0.31 eV, 63% of their mean size (0.06 eV without RPBE)", "signs": "agree"}, "rates": {"about": "By transition-state theory, at kT/h over the highest in free energy of the top and the two sides, with no tunnelling, diffusion or count of equivalent paths. Where two fragments meet, a constant is per site, and is to be multiplied by both coverages. The adsorbate's atoms vibrate harmonically on a rigid slab, with imaginary modes and those under 50 cm⁻¹ raised to that, which understates the entropy of what is loosely bound.", "°C": [200, 300, 400], "forward": {"rev-vdW-DF2_zero_point_change_to_the_top_eV": -0.05, "rev-vdW-DF2_prefactor_over_the_top_at_300_°C_per_s": "1.1e+13", "log10_rate_constant_per_s": {"rev-vdW-DF2": [9.0, 9.7, 10.2], "r²SCAN+rVV10": [8.5, 9.3, 9.9], "optB88-vdW": [8.8, 9.6, 10.2], "RPBE": [9.7, 10.3, 10.8], "range": [1.2, 1.0, 0.9], "range_without_RPBE": [0.5, 0.4, 0.3]}}, "backward": {"rev-vdW-DF2_zero_point_change_to_the_top_eV": -0.01, "rev-vdW-DF2_prefactor_over_the_top_at_300_°C_per_s": "2.0e+12", "log10_rate_constant_per_s": {"rev-vdW-DF2": [3.3, 4.8, 5.9], "r²SCAN+rVV10": [2.6, 4.3, 5.5], "optB88-vdW": [3.5, 5.0, 6.1], "RPBE": [1.1, 3.0, 4.4], "range": [2.4, 2.0, 1.7], "range_without_RPBE": [0.9, 0.7, 0.6]}}, "from_the_gas": {"about": "Of an ideal gas that is trapped at every collision, and then either leaves or takes this step, on 15 sites a nm².", "collisions_per_site_and_s_at_10_Pa": [6000.0, 5500.0, 5000.0], "log10_chance_per_collision": {"rev-vdW-DF2": [0.0, 0.0, 0.0], "r²SCAN+rVV10": [0.0, 0.0, 0.0], "optB88-vdW": [0.0, 0.0, 0.0], "RPBE": [-4.3, -4.9, -5.2], "range": [4.3, 4.9, 5.2], "range_without_RPBE": [0.0, 0.0, 0.0]}}}, "in_rev-vdW-DF2": {"apart": {"Al(N(CH3)2)2(Cp)*": "Al to 2 Al and 1 Ti; N to 1 Al (×2)", "Al(N(CH3)2)(Cp)*": "Al to 4 Al and 1 Ti; N to 1 Al; C to 1 Al", "N(CH3)2*": "N to 2 Al"}, "along_the_path": {"before": {"eV_against_the_top_on_the_structures_mesh": -0.43, "parting_Al1–N6_Å": 2.01, "bonded": "Al to 2 Al and 1 Ti; N to 1 Al (×2)"}, "top": {"eV_against_the_top_on_the_structures_mesh": 0.0, "parting_Al1–N6_Å": 2.97, "bonded": "Al to 4 Al and 1 Ti; N to 1 Al (×2)"}, "after": {"eV_against_the_top_on_the_structures_mesh": -0.67, "parting_Al1–N6_Å": 3.83, "bonded": "Al to 4 Al and 1 Ti; N to 2 Al; N to 1 Al"}}, "at_the_top": {"bonds_to_the_slab_Å": {"Al1–Ti(s)": [2.65], "Al1–Al(s)": [2.71, 2.83, 2.96, 3.17], "N6–Al(s)": [1.91], "N15–Al(s)": [2.05]}, "own_bonds_Å": {"C2–N6": 1.46, "N6–C7": 1.46, "Al1–N15": 1.99, "C11–N15": 1.48, "N15–C16": 1.48, "Al1–C22": 2.16, "C20–C22": 1.45, "C22–C24": 1.45, "C24–C26": 1.4, "C20–C28": 1.4, "C26–C28": 1.43}, "bader_charge_e": -1.47, "bader_charges_e": {"Al1": 0.97, "C2": 0.32, "N6": -1.36, "C7": 0.32, "C11": 0.3, "N15": -1.5, "C16": 0.28, "C20": -0.1, "C22": -0.45, "C24": -0.12, "C26": -0.15, "C28": -0.15}, "work_function_eV": {"clean": 4.31, "with_it": 3.74}, "d_band_centre_of_the_bonded_atoms_when_clean_eV": 1.23, "largest_move_of_a_slab_atom_Å": 0.19, "wavenumbers_cm-1": "129i 57 72 81 90 105 127 143 153 162 165 185 193 195 216 222 242 258 269 296 337 344 352 361 429 481 504 577 592 729 742 766 818 820 854 878 895 922 982 988 1021 1040 1048 1062 1070 1071 1095 1104 1112 1127 1131 1203 1215 1236 1314 1370 1381 1386 1398 1407 1410 1413 1418 1426 1434 1436 1444 1449 1453 1460 2823 2843 2862 2865 2888 2892 2918 2940 2976 2984 2992 3055 3085 3108 3121 3149 3152", "structure_Å": "Al1 0.00 0.00 1.43; C2 0.05 3.95 2.71; H3 -0.60 4.85 2.75; H4 0.27 3.67 3.76; H5 0.99 4.27 2.23; N6 -0.58 2.86 1.98; C7 -1.86 2.55 2.60; H8 -2.41 1.82 1.99; H9 -1.74 2.14 3.62; H10 -2.50 3.45 2.69; C11 2.20 1.43 2.98; H12 1.86 2.38 2.56; H13 3.29 1.47 3.11; H14 1.73 1.30 3.97; N15 1.85 0.31 2.08; C16 2.52 -0.90 2.59; H17 3.62 -0.76 2.59; H18 2.22 -1.09 3.64; H19 2.29 -1.78 1.98; C20 -2.40 -0.74 2.91; H21 -3.09 0.09 3.04; C22 -0.99 -0.73 3.21; H23 -0.54 -0.03 3.92; C24 -0.52 -2.08 3.01; H25 0.47 -2.46 3.24; C26 -1.59 -2.85 2.52; H27 -1.56 -3.92 2.31; C28 -2.75 -2.02 2.46; H29 -3.75 -2.35 2.19; Ti(s) -0.30 -0.01 -1.20; Al(s) 2.24 0.79 0.13; Al(s) -2.72 -0.83 0.03; Al(s) -0.10 2.54 0.17; Al(s) -0.54 -2.56 0.04"}}, "notes": ["Whatever has over nine atoms other than H is in a wider cell than the rest. Each energy is taken against its own cell's clean slab.", "No barrier was sought between the gas and its adsorbed state."], "run_times": ["a search for a fragment's poses with the learned potential PET-MAD (141 atoms): 2,171 s on 16 vCPUs (Intel Xeon).", "a search for a step's saddles with the learned potential PET-MAD (141 atoms): 2,087 s on 16 vCPUs (AMD EPYC).", "rev-vdW-DF2 search for a saddle and its ends in our DFT code, with the learned potential PET-MAD choosing the steps (141 atoms): 1,282 s on 16 vCPUs (Intel Xeon).", "rev-vdW-DF2 relaxation of a slab in our DFT code (112 atoms): 39 s on 16 vCPUs (AMD EPYC).", "rev-vdW-DF2 single point on a slab in our DFT code, with a search for lower electronic states, 3 runs (112 to 141 atoms): 21 to 219 s each on 16 vCPUs (AMD EPYC).", "r²SCAN+rVV10 single point on a slab in our DFT code, with a search for lower electronic states, 2 runs (112 to 141 atoms): 121 to 340 s each on 16 vCPUs (AMD EPYC, Intel Xeon).", "optB88-vdW single point on a slab in our DFT code, with a search for lower electronic states, 2 runs (112 to 141 atoms): 41 to 71 s each on 16 vCPUs (AMD EPYC, Intel Xeon).", "RPBE single point on a slab in our DFT code, with a search for lower electronic states, 2 runs (112 to 141 atoms): 27 to 29 s each on 16 vCPUs (AMD EPYC).", "searches for saddles and their ends with a learned potential, and not DFT (141 atoms): 12 s on one shared H100.", "rev-vdW-DF2 force constants of an adsorbate by finite differences in our DFT code, 5 runs (141 atoms): 727 to 2,305 s each on 16 vCPUs (AMD EPYC, Intel Xeon)."]}